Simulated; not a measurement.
{"formula": "ScMnPdPt", "space_group": "Pmmm", "property": "plasma frequency and Fermi velocity", "method": {"name": "r²SCAN", "program": "The DFT code and BoltzTraP2 26.3.1", "known_error": "In our tests on 28 metals, its plasma frequencies missed the measured ones by 13% in the median and were mostly too high, most of all in the magnets Fe and FeSn, at 1.7 and 2.6 times the measured."}, "notes": ["BoltzTraP2 interpolated the bands from 1729 irreducible k-points. The sums over the Fermi surface are at 300 K, without spin–orbit coupling. The plasma frequency is Drude's, unscreened. All electrons are taken to have one mean free path λ, which isn't calculated. Correlations that make electrons heavier are left out.", "These are the figures of the magnetic order that is given, and can change much with that order.", "The remaining notes are on the crystal's structure and ground state.", "r²SCAN can give a metal moments that are too large, or that the real one lacks, and can choose the wrong order."], "values": {"plasma_frequency_eV": 4.32, "rms_fermi_velocity_1e5_m_per_s": 4.87, "resistivity_times_mean_free_path_1e-16_ohm_m2": 14.1, "lowest_plasma_frequency_eV": 3.27, "highest_plasma_frequency_eV": 5.68, "resistivity_times_mean_free_path_along_best_axis_1e-16_ohm_m2": 9.3, "resistivity_times_mean_free_path_along_worst_axis_1e-16_ohm_m2": 21.6}, "structure": {"cell": {"a": 3.539, "b": 4.257, "c": 4.269}, "sites": [["Sc", "1a", 0, 0, 0], ["Mn", "1g", 0, 0.5, 0.5], ["Pd", "1f", 0.5, 0.5, 0], ["Pt", "1d", 0.5, 0, 0.5]], "relaxed_in": "r²SCAN", "starting_structure": "a calculated one from the Alexandria database"}, "ground_state": {"method": "r²SCAN", "program": "dft", "energy_above_hull_meV_per_atom": 37, "magnetic_order": "antiferromagnetic"}, "notes_on_the_results": {"notes": ["The plasma frequency is 5.68 eV along a, 3.60 along b and 3.27 along c, with a root mean square of 4.32. On their own k-mesh, these sums have 0.48 states per eV and atom at the Fermi level.", "The resistivity times λ is 9.30 × 10⁻¹⁶ Ω m² along a, 16.9 along b and 21.6 along c, with a harmonic mean of 14.1."]}, "run_times": {"this_property": ["r²SCAN single point with band energies, 10 runs (8 atoms, 700 k-points, spin-polarised): from 19 s (bands at 258 k-points) to 27 s (bands at 576 k-points) on 16 vCPUs (AMD EPYC), summing to 3.8 min.", "BoltzTraP2, band interpolation and Boltzmann transport, 4 runs (8 atoms, 12 bands): from 11 s (258 irreducible k-points) to 24 s (1,729 irreducible k-points) on 4 vCPUs (Intel Xeon), summing to 66 s.", "Together these used 65 vCPU-minutes."]}}